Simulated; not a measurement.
{"series": "surface segregation, as the cover changes (dopant: S; crystal: Ge; face: (110))", "what_changes": "the cover", "about": "These values are gathered from the members' own records, and the series may have further members that aren't given here. A pair of members is compared in the methods that have both. The methods disagree on it if two put it in opposite orders, each by more than any stated margin, and it's otherwise too close to tell if one is within that margin. Signs are counted likewise. A percentage is null where the mean size is within the margin. Agreement between methods doesn't show that they're right.", "quantities": [{"quantity": "the segregation energy from a deep layer to the lowest site in the outermost layer of the atoms that it replaces, with any cover left in place, in eV", "methods_and_checks": ["Plane-wave PAW DFT on slabs in the DFT code, with no zero-point terms. The structures were relaxed with r²SCAN+rVV10, and any other method is a single point on those. This sort of step missed our check against measurements. Against 6 measured segregation enthalpies on Si(001) and Ge(001), r²SCAN+rVV10 was off by 0.29 eV on average (53% of their mean size), and too low in 4. On the same structures the error was 0.30 eV (53%) in HSE06-D3(BJ), 0.26 eV (47%) in rev-vdW-DF2, 0.28 eV (51%) in RPBE. Of 9 differences over 0.3 eV between those cases, r²SCAN+rVV10 had the right sign in 8, and was off by 0.39 eV (72%) on average. The references are all one laboratory's, from growth that may not have reached equilibrium, and no compound was checked. RPBE has no dispersion term, so can put a state that dispersion binds, as it does a large adsorbed molecule, far too high. The methods' agreement is therefore also counted without it. "], "members": [{"member": "Cl", "note": "Its own record lists a doubt.", "r²SCAN+rVV10": -0.67, "HSE06-D3(BJ)": -0.68, "rev-vdW-DF2": -0.67, "RPBE": -0.79}, {"member": "H", "note": "Its own record lists a doubt.", "r²SCAN+rVV10": -0.94, "HSE06-D3(BJ)": -1.15, "rev-vdW-DF2": -0.86, "RPBE": -0.99}], "agreement": {"margin": 0.03, "all methods but RPBE": {"on_each_member's_sign": {"agree": 2, "disagree": 0}, "on_each_pair's_order": {"agree": 1, "disagree": 0}}, "all methods": {"on_each_member's_sign": {"agree": 2, "disagree": 0}, "on_each_pair's_order": {"agree": 1, "disagree": 0}}, "HSE06-D3(BJ) against r²SCAN+rVV10": {"on_each_member's_sign": {"agree": 2, "disagree": 0}, "on_each_pair's_order": {"agree": 1, "disagree": 0}, "mean_difference": -0.11, "mean_absolute_difference_as_percent_of_the_mean_size": 13.7, "mean_absolute_difference_in_changes_between_members_as_percent_of_their_mean_size": 74.1}, "rev-vdW-DF2 against r²SCAN+rVV10": {"on_each_member's_sign": {"agree": 2, "disagree": 0}, "on_each_pair's_order": {"agree": 1, "disagree": 0}, "mean_difference": 0.04, "mean_absolute_difference_as_percent_of_the_mean_size": 5.0, "mean_absolute_difference_in_changes_between_members_as_percent_of_their_mean_size": 29.6}, "RPBE against r²SCAN+rVV10": {"on_each_member's_sign": {"agree": 2, "disagree": 0}, "on_each_pair's_order": {"agree": 1, "disagree": 0}, "mean_difference": -0.085, "mean_absolute_difference_as_percent_of_the_mean_size": 10.6, "mean_absolute_difference_in_changes_between_members_as_percent_of_their_mean_size": 25.9}}}, {"quantity": "the segregation energy from a deep layer to the lowest site in the second outermost layer of the atoms that it replaces, with any cover left in place, in eV", "methods_and_checks": ["Plane-wave PAW DFT on slabs in the DFT code, with no zero-point terms. The structures were relaxed with r²SCAN+rVV10, and any other method is a single point on those. This sort of step missed our check against measurements. Against 6 measured segregation enthalpies on Si(001) and Ge(001), r²SCAN+rVV10 was off by 0.29 eV on average (53% of their mean size), and too low in 4. On the same structures the error was 0.30 eV (53%) in HSE06-D3(BJ), 0.26 eV (47%) in rev-vdW-DF2, 0.28 eV (51%) in RPBE. Of 9 differences over 0.3 eV between those cases, r²SCAN+rVV10 had the right sign in 8, and was off by 0.39 eV (72%) on average. The references are all one laboratory's, from growth that may not have reached equilibrium, and no compound was checked. RPBE has no dispersion term, so can put a state that dispersion binds, as it does a large adsorbed molecule, far too high. The methods' agreement is therefore also counted without it. "], "members": [{"member": "Cl", "note": "Its own record lists a doubt.", "r²SCAN+rVV10": -1.03, "HSE06-D3(BJ)": -1.12, "rev-vdW-DF2": -1.23, "RPBE": -1.34}, {"member": "H", "note": "Its own record lists a doubt.", "r²SCAN+rVV10": -0.45, "HSE06-D3(BJ)": -0.57, "rev-vdW-DF2": -0.5, "RPBE": -0.7}], "agreement": {"margin": 0.03, "all methods but RPBE": {"on_each_member's_sign": {"agree": 2, "disagree": 0}, "on_each_pair's_order": {"agree": 1, "disagree": 0}}, "all methods": {"on_each_member's_sign": {"agree": 2, "disagree": 0}, "on_each_pair's_order": {"agree": 1, "disagree": 0}}, "HSE06-D3(BJ) against r²SCAN+rVV10": {"on_each_member's_sign": {"agree": 2, "disagree": 0}, "on_each_pair's_order": {"agree": 1, "disagree": 0}, "mean_difference": -0.105, "mean_absolute_difference_as_percent_of_the_mean_size": 14.2, "mean_absolute_difference_in_changes_between_members_as_percent_of_their_mean_size": 5.2}, "rev-vdW-DF2 against r²SCAN+rVV10": {"on_each_member's_sign": {"agree": 2, "disagree": 0}, "on_each_pair's_order": {"agree": 1, "disagree": 0}, "mean_difference": -0.125, "mean_absolute_difference_as_percent_of_the_mean_size": 16.9, "mean_absolute_difference_in_changes_between_members_as_percent_of_their_mean_size": 25.9}, "RPBE against r²SCAN+rVV10": {"on_each_member's_sign": {"agree": 2, "disagree": 0}, "on_each_pair's_order": {"agree": 1, "disagree": 0}, "mean_difference": -0.28, "mean_absolute_difference_as_percent_of_the_mean_size": 37.8, "mean_absolute_difference_in_changes_between_members_as_percent_of_their_mean_size": 10.3}}}, {"quantity": "the segregation energy from a deep layer to a bare top site, whose covering atom goes to the gas as half a molecule, in eV", "methods_and_checks": ["Plane-wave PAW DFT on slabs in the DFT code, with no zero-point terms. The structures were relaxed with r²SCAN+rVV10, and any other method is a single point on those. This sort of step missed our check against measurements. Against 6 measured segregation enthalpies on Si(001) and Ge(001), r²SCAN+rVV10 was off by 0.29 eV on average (53% of their mean size), and too low in 4. On the same structures the error was 0.30 eV (53%) in HSE06-D3(BJ), 0.26 eV (47%) in rev-vdW-DF2, 0.28 eV (51%) in RPBE. Of 9 differences over 0.3 eV between those cases, r²SCAN+rVV10 had the right sign in 8, and was off by 0.39 eV (72%) on average. The references are all one laboratory's, from growth that may not have reached equilibrium, and no compound was checked. RPBE has no dispersion term, so can put a state that dispersion binds, as it does a large adsorbed molecule, far too high. The methods' agreement is therefore also counted without it. "], "members": [{"member": "Cl", "note": "Its own record lists a doubt.", "r²SCAN+rVV10": -0.3, "HSE06-D3(BJ)": -0.52, "rev-vdW-DF2": -0.19, "RPBE": -0.79}, {"member": "H", "note": "Its own record lists a doubt. The program warned of one of its states in HSE06-D3(BJ).", "r²SCAN+rVV10": -1.21, "HSE06-D3(BJ)": -1.31, "rev-vdW-DF2": -1.0, "RPBE": -1.11}], "agreement": {"margin": 0.03, "all methods but RPBE": {"on_each_member's_sign": {"agree": 2, "disagree": 0}, "on_each_pair's_order": {"agree": 1, "disagree": 0}}, "all methods": {"on_each_member's_sign": {"agree": 2, "disagree": 0}, "on_each_pair's_order": {"agree": 1, "disagree": 0}}, "HSE06-D3(BJ) against r²SCAN+rVV10": {"on_each_member's_sign": {"agree": 2, "disagree": 0}, "on_each_pair's_order": {"agree": 1, "disagree": 0}, "mean_difference": -0.16, "mean_absolute_difference_as_percent_of_the_mean_size": 21.2, "mean_absolute_difference_in_changes_between_members_as_percent_of_their_mean_size": 13.2}, "rev-vdW-DF2 against r²SCAN+rVV10": {"on_each_member's_sign": {"agree": 2, "disagree": 0}, "on_each_pair's_order": {"agree": 1, "disagree": 0}, "mean_difference": 0.16, "mean_absolute_difference_as_percent_of_the_mean_size": 21.2, "mean_absolute_difference_in_changes_between_members_as_percent_of_their_mean_size": 11.0}, "RPBE against r²SCAN+rVV10": {"on_each_member's_sign": {"agree": 2, "disagree": 0}, "on_each_pair's_order": {"agree": 1, "disagree": 0}, "mean_difference": -0.195, "mean_absolute_difference_as_percent_of_the_mean_size": 39.1, "mean_absolute_difference_in_changes_between_members_as_percent_of_their_mean_size": 64.8}}}]}